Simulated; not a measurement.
{"formula": "AgCoPaO4", "space_group": "Imma", "property": "band gap", "method": {"name": "HSE06, without phonons or spin–orbit coupling, but for the values that name the coupling", "program": "dft", "known_error": "In our tests on 44 magnetic insulators of 3d metals, HSE06 missed the measured gap, mostly an edge of absorption, by 0.7 eV on average, and was usually too wide."}, "notes": ["Whether the gap is direct is judged in the zone of the magnetic cell, which is twice as large as the crystal's primitive cell and folds its bands.", "Excitations within a partly filled d shell can absorb light far below this gap.", "That is with the moments along c, and is only an estimate, since a magnet's band edges may be other states in the two methods.", "The remaining notes are on the crystal's structure and ground state.", "Few compounds of Pa have been made, so a missing competing phase is likelier than usual.", "r²SCAN+U can choose the wrong magnetic order, or give one to a crystal that really has none."], "values": {"band_gap_eV": 3.23, "gap_type": "indirect", "least_direct_gap_eV": 3.3, "band_gap_with_spin_orbit_eV": 3.19, "sizes_of_the_largest_moments_within_atomic_spheres_μB": {"Co": 2.62}}, "structure": {"cell": {"a": 6.079, "b": 7.135, "c": 9.083}, "sites": [["Ag", "4e", 0, 0.25, 0.6742], ["Co", "4c", 0.25, 0.25, 0.25], ["Pa", "4a", 0, 0, 0], ["O", "8h", 0, 0.0475, 0.2323], ["O", "8i", 0.2186, 0.25, 0.0074]], "relaxed_in": "r²SCAN+U (U = 2.3 eV on Co)", "starting_structure": "a calculated one from the Alexandria database"}, "ground_state": {"method": "r²SCAN+U", "program": "dft", "energy_above_hull_meV_per_atom": 156, "band_gap_eV": 2.33, "band_gap_with_spin_orbit_eV": 2.29, "magnetic_order": "antiferromagnetic"}, "notes_on_the_results": {"notes": ["The gap with spin–orbit coupling is HSE06's, less the 0.04 eV that the coupling takes from the gap in r²SCAN+U on this structure."]}, "run_times": {"this_property": ["HSE06 single point with band energies (28 atoms, 24 k-points, bands at 4 k-points, spin-polarised): 7.8 min on 16 vCPUs (AMD EPYC)."]}}